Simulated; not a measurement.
{"formula": "MnFe3(PO4)4", "space_group": "Pc", "property": "altermagnetism and spin splitting", "method": {"name": "r²SCAN+U (U = 1.7 eV on Mn and 2.5 eV on Fe)", "program": "dft", "known_error": "Its classing of a given order agreed with a second analysis for all 137 antiferromagnets in our tests, and r²SCAN overstated the largest splitting by 40% in the one metal that we set against photoemission (Yang et al., arXiv:2405.12575)."}, "notes": ["These values belong to the calculated collinear order, which may well not be the real one, and another order would have others.", "The remaining notes are on the crystal's structure and ground state.", "In our tests on oxides, the gap in r²SCAN with a U missed measured ones by 0.5 eV on average, and was about as often too wide as too narrow.", "r²SCAN+U can choose the wrong magnetic order, or give one to a crystal that really has none."], "structure": {"cell": {"a": 7.572, "b": 9.8, "c": 7.562, "beta": 101.16}, "sites": [["Mn", "2a", 0.0093, 0.0339, 0.009], ["Fe", "2a", 0.2013, 0.4759, 0.6955], ["Fe", "2a", 0.5038, 0.025, 0.492], ["Fe", "2a", 0.7018, 0.4752, 0.1974], ["P", "2a", 0.2745, 0.1525, 0.7664], ["P", "2a", 0.4248, 0.3447, 0.4199], ["P", "2a", 0.7751, 0.1556, 0.2721], ["P", "2a", 0.9261, 0.343, 0.921], ["O", "2a", 0.0813, 0.3671, 0.0766], ["O", "2a", 0.1159, 0.1265, 0.612], ["O", "2a", 0.249, 0.0811, 0.9437], ["O", "2a", 0.25, 0.4214, 0.4477], ["O", "2a", 0.3012, 0.3046, 0.7916], ["O", "2a", 0.3912, 0.1937, 0.39], ["O", "2a", 0.4499, 0.0795, 0.7377], ["O", "2a", 0.4537, 0.4193, 0.2441], ["O", "2a", 0.5805, 0.3696, 0.5749], ["O", "2a", 0.621, 0.1318, 0.1141], ["O", "2a", 0.7424, 0.0838, 0.4464], ["O", "2a", 0.7503, 0.4165, 0.9491], ["O", "2a", 0.8053, 0.3081, 0.3015], ["O", "2a", 0.8969, 0.19, 0.8908], ["O", "2a", 0.9512, 0.0832, 0.2437], ["O", "2a", 0.9539, 0.4168, 0.7449]], "relaxed_in": "r²SCAN+U (U = 1.7 eV on Mn and 2.5 eV on Fe)", "starting_structure": "a calculated one from the Materials Project"}, "values": {"is_altermagnet": true, "largest_spin_moment_within_a_sphere_μB": 3.97, "wave_type": "d", "mean_splitting_in_the_top_1_eV_of_filled_states_eV": 0.009, "mean_splitting_in_the_bottom_1_eV_of_empty_states_eV": 0.002, "largest_splitting_in_those_filled_states_eV": 0.082, "is_clearly_below_other_sorts_of_order": false, "best_other_order_less_best_altermagnet_meV_per_magnetic_atom": 0.2}, "ground_state": {"method": "r²SCAN+U", "program": "dft", "energy_above_hull_meV_per_atom": 7, "magnetic_order": "antiferromagnetic"}, "notes_on_the_results": {"notes": ["In the calculated order, spins are opposed in all of the Fe1–Fe1 pairs at 3.81 Å and in all of the Fe3–Fe3 pairs at 3.81 Å. An element's sites are numbered as they come in the structure. The real crystal's pattern can be another.", "It is an altermagnet, of d-wave type. No translation or inversion takes one spin's atoms to the other's, but a glide reflection does. So the two spins' bands are split, with a sign that changes across two surfaces through Γ. Of the orders that were searched, the best that isn't an altermagnet lies 1.3 meV per Mn or Fe atom higher. That compares the best order of each sort on the structure and k-points of the search's rougher runs, and so leaves out what each gains by relaxing. An order that alternates from cell to cell is no altermagnet. For each of the 7 distinct ways to double the cell, the one that is most like this order was also run, with no atom moved from this order's own relaxed structure. The lowest of those, which alternates across the (010) planes, lies within 0.5 meV per Mn or Fe atom of it, which is too close to rank. The energy that is given for the best other order counts the lowest of the doubled cells too.", "The splittings leave out spin–orbit coupling, and are between each band and the same band of the other spin at its k-point. A mean splitting is over a mesh of 251 k-points that is skewed to keep off the planes where symmetry allows no splitting. The largest splitting found in the top 1 eV of the filled states is 0.082 eV, between −0.89 and −0.81 eV from the valence top, at a point near k = (0.22, 0.24, 0.27). Bands are paired in order of energy, which understates a splitting where they cross. Here k is in the reciprocal axes of the conventional cell."]}, "run_times": {"this_property": ["r²SCAN+U single point with band energies (48 atoms, 72 k-points, bands at 125 k-points, spin-polarised): 8.1 min on 16 vCPUs (Intel Xeon).", "r²SCAN+U single point, 8 runs (spin-polarised): from 1.9 min to 5.2 min (both of those: 96 atoms, 24 k-points) on 16 vCPUs (Intel Xeon), summing to 28 min.", "Together these used 9.5 vCPU-hours."]}}